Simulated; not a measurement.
{"title": "Diffusion of Sn through NbSi₂, by Si vacancies", "series": ["Guests in NbSi₂, on the Si site", "Sn in silicides, on a non-metal's site"], "method": "Plane-wave PAW DFT in our DFT code, in a neutral periodic cell of the ideal crystal, of fixed size, at 0 K, with no zero-point energy or spin–orbit coupling. The learned potential PET-OMat-S 1.0 proposed starting structures, and gives none of the values. r²SCAN relaxed them with quicker settings: a 2×2×2 k-mesh, a smearing of 0.2 eV, coarser grids, larger cores for a host's late metals, and plane waves that fade out around 390 eV. r²SCAN's energies are single points at those structures, on a 5×5×5 mesh (interpolated from a coarser one) with that cutoff at 390 eV and a search for lower electronic and magnetic states, and are extrapolated from a smearing of 0.1 eV to none. PBEsol, RPBE and optB86b-vdW gave single points on the coarse mesh, with spin only where r²SCAN has moments and with those structures stretched to each one's own lattice, and take r²SCAN's correction for the mesh.", "search": "The potential found 28 forms and tried 68 paths between them. r²SCAN then made 17 relaxations, screened the saddles that could matter by single points, and made 13 climbing-image elastic bands, from bent starts. No saddle's vibrations were calculated. The search allows one vacancy, within 5.5 Å of the guest, and at most one host atom on a wrong site, so it leaves out clusters of vacancies. This is diffusion through the perfect lattice, while in a real film grain boundaries are often much faster.", "definitions": "The migration barrier is the highest saddle of the lowest path found on which the guest can travel without end, over the defect's lowest form. The pair has to travel as a whole, so the vacancy must also get round the guest, or leave it and come back. A binding energy is positive where the two attract. The activation energies are the highest saddle over the lone guest on its site, with and without the cost of making the vacancy, and hold at low temperature while few guests are paired. But where a vacancy costs less than the binding energy, most guests on these sites are paired in equilibrium, so the one with equilibrium vacancies counts from the pair, and equals the migration barrier. Clusters aren't allowed for. A guest that prefers another sort of site has to pay that difference too. A removed host atom goes to a reservoir at either of two limits. Each is where the host meets that pure element (body-centred cubic Nb; diamond-cubic Si) or, if that comes first, where the other element's vacancies cost nothing. Each method has its own limits, which are named as in r²SCAN. These are outer bounds, which ignore antisites, the host's other compounds and any that the guest would form. A relaxation volume is by how much the defect would swell the crystal at a fixed shape (which the bulk modulus also assumes), and directions are on the conventional cell's three axes.", "known_errors": "Against measurements, the main method's activation energies with equilibrium vacancies, taken at a pure element's chemical potential or midway between the two and not at these records' narrower limits, were 51% off on average (2.25 eV, and at worst 101% too high, for Mo in MoSi₂) for 10 cases in TiC, ZrC, NbC, NiAl, MoSi₂, TiSi₂, CoSi₂ and TiN, and 9 were too high. That misses our mark for the values. The other functionals erred alike. The cell's size and the search's limits explain a part. The rest, which wasn't tested, is probably that real samples are off stoichiometry, and diffuse by clusters of defects or along boundaries. So diffusion in a real film may be many decades faster. The barrier wasn't checked apart from the other terms. In tests, a final mesh 1.6 times as dense moved 9 barriers by 0.01 eV on average (0.4% of their size, and 0.03 eV at most), and 21 vacancies' formation energies by 0.03 eV on average (1.4% of their size, and 0.13 eV at most). Cells of twice the size moved 14 barriers by 0.09 eV on average (3.0% of their size, and 0.39 eV at most), and 12 vacancies' formation energies by 0.07 eV on average (2.3% of their size, and 0.29 eV at most). VASP in our DFT code's place moved 7 barriers by 0.01 eV on average (0.3% of their size, and 0.02 eV at most), and 4 vacancies' formation energies by 0.01 eV on average (0.3% of their size, and 0.02 eV at most). The search can miss a lower path or form. Of 53 routes that a test searched again, twice as hard and with other potentials, 4 ended with a saddle or a resting form over 0.1 eV lower, and 2 with one that much higher, by up to 23% of the barrier. Binding energies are less sure in proportion. The denser mesh moved 7 of them by 0.03 eV on average (9% of their size, and 0.06 eV at most), and the larger cells moved 10 by 0.04 eV (10%, and 0.14 eV at most).", "host": {"name": "NbSi₂", "structure": "CrSi₂ type", "space_group": "P6_222 (180)", "r²SCAN lattice constants, Å": [4.795, 4.795, 6.582], "r²SCAN bulk modulus, GPa": 185, "supercell": "162 sites, at least 13.16 Å from their images", "formation energy, eV per atom": {"r²SCAN": -0.54, "PBEsol": -0.66, "RPBE": -0.53, "optB86b-vdW": -0.53}, "r²SCAN mean Bader charges, e": {"Nb": 0.9, "Si": -0.45}, "r²SCAN chemical potentials, in eV from the pure elements'": {"Nb-rich": {"Nb": 0.0, "Si": -0.8}, "Si-rich": {"Nb": -1.61, "Si": 0.0}}}, "values": {"migration barrier, eV": {"r²SCAN": 1.01, "PBEsol": 1.0, "RPBE": 0.95, "optB86b-vdW": 0.9}, "vacancy's formation energy, eV": {"against pure Si": {"r²SCAN": 2.43, "PBEsol": 2.77, "RPBE": 2.29, "optB86b-vdW": 2.43}, "Nb-rich": {"r²SCAN": 1.63, "PBEsol": 1.78, "RPBE": 1.5, "optB86b-vdW": 1.63}, "Si-rich": {"r²SCAN": 2.43, "PBEsol": 2.77, "RPBE": 2.29, "optB86b-vdW": 2.43}}, "activation energy with equilibrium vacancies, eV": {"Nb-rich": {"r²SCAN": 2.23, "PBEsol": 2.37, "RPBE": 2.04, "optB86b-vdW": 2.14}, "Si-rich": {"r²SCAN": 3.03, "PBEsol": 3.36, "RPBE": 2.83, "optB86b-vdW": 2.94}}, "binding energy of the lowest pair, eV": {"r²SCAN": 0.41, "PBEsol": 0.41, "RPBE": 0.41, "optB86b-vdW": 0.4}, "activation energy at a fixed concentration of vacancies, eV": {"r²SCAN": 0.6, "PBEsol": 0.59, "RPBE": 0.54, "optB86b-vdW": 0.5}, "r²SCAN binding energy of a pair 5.47 Å apart, partly with the quicker settings, eV": 0.0, "the path's highest hop that moves the guest": {"in which": "the guest moves 2.38 Å", "its top over the lowest pair, eV": {"r²SCAN": 0.73, "PBEsol": 0.74, "RPBE": 0.68, "optB86b-vdW": 0.65}}, "directions": "That barrier is for travel along [1 -1 0] or any equivalent. A vacancy that goes further than 5.5 Å from the guest wasn't tried, and might open more directions at that barrier.", "migration barrier in all three dimensions (an upper bound), eV": {"r²SCAN": 1.04, "PBEsol": 1.06, "RPBE": 1.0, "optB86b-vdW": 1.0}, "agreement": "r²SCAN, PBEsol, RPBE and optB86b-vdW put the migration barrier from 0.90 to 1.01 eV, a spread of 11% of r²SCAN's value."}, "rates": {"about": "Each is log₁₀ of a rate in s⁻¹, as ν exp(−E/kT) with that functional's energy. ν is 5.2 THz, the frequency in a sine-shaped well of the limiting hop's r²SCAN height, length and mass. That leaves out the entropy and the number of equivalent hops, which can add two or more decades, and an error of 0.1 eV is 0.75 decades at 400 °C.", "one pair's passages over the highest saddle": {"100 °C": {"r²SCAN": -0.9, "PBEsol": -0.8, "RPBE": -0.1, "optB86b-vdW": 0.5}, "400 °C": {"r²SCAN": 5.2, "PBEsol": 5.2, "RPBE": 5.6, "optB86b-vdW": 6.0}, "800 °C": {"r²SCAN": 8.0, "PBEsol": 8.0, "RPBE": 8.3, "optB86b-vdW": 8.5}}}, "the lowest form, in r²SCAN": {"form": "The guest is on a site of Si, 0.23 Å from its centre. Empty site: Si (2.3 Å from the guest).", "guest's nearest atoms' distances, Å": {"Nb": [2.67, 2.75, 2.8, 2.9, 2.92], "Si": [2.71, 2.78, 2.79, 2.97, 3.05, 3.1, 3.26]}, "guest's Bader charge, e": -0.11, "guest's Bader volume, Å³": 19.2, "guest's moment, μB": 0.0, "relaxation volume, Å³": 7.5, "atoms around the guest (x y z from it, Å)": "Nb 1.43 -0.82 2.10; Si -2.29 -1.43 -0.16; Nb -2.38 1.35 -0.27; Si 0.16 2.77 -0.21; Si 0.07 -1.43 -2.40; Nb 0.12 1.35 -2.45; Nb 0.12 -2.89 -0.20; Nb 2.58 1.36 -0.19; Si 2.61 -1.41 -0.18; Si -1.06 -2.04 2.00; Si 1.25 2.02 2.00; Si -2.20 -0.10 -2.39; Si 2.56 -0.09 -2.37"}, "the highest saddle, in r²SCAN": {"on a hop in which": "an atom of Si moves 2.35 Å", "that atom's nearest atoms' distances, Å": {"Nb": [2.46, 2.46, 3.19], "Si": [2.48, 2.49, 2.88, 2.89]}, "guest's nearest atoms' distances, Å": {"Si": [2.63, 2.74, 2.81, 2.92, 3.19, 3.21, 3.25, 3.33], "Nb": [2.68, 2.73, 2.79, 2.83, 2.93]}, "guest's Bader charge, e": -0.15, "guest's Bader volume, Å³": 18.5, "guest's moment, μB": 0.0, "relaxation volume, Å³": 10.4, "atoms around the guest (x y z from it, Å)": "Si -1.24 0.58 2.25; Nb 0.03 1.22 -2.38; Nb 1.27 -0.85 2.26; Si -0.04 -1.54 -2.27; Nb -2.50 1.24 -0.01; Si -2.37 -1.51 -0.03; Nb 2.52 1.29 -0.02; Si 2.52 -1.47 0.00; Nb 0.02 -2.93 -0.02; Si 1.21 2.02 2.15; Si -2.32 -0.16 -2.22; Si -1.17 -2.12 2.17; Si 2.48 -0.16 -2.22; Si 0.27 3.29 -1.07"}, "path": {"about": "Energies here are r²SCAN's with the quicker settings, over form A, which is the lowest with the final ones. These hops can be repeated without end, and each round advances the guest by 4.15 Å along [1 -1 0] on average.", "forms": {"A": {"energy, eV": 0.0, "form": "The guest is on a site of Si, 0.23 Å from its centre. Empty site: Si (2.3 Å from the guest)."}, "B": {"energy, eV": 0.38, "form": "The guest is on a site of Si, 0.05 Å from its centre. Empty site: Si (3.1 Å from the guest)."}, "C": {"energy, eV": 0.43, "form": "The guest is on a site of Si, 0.03 Å from its centre. Empty site: Si (4.3 Å from the guest)."}, "D": {"energy, eV": 0.4, "form": "The guest is on a site of Si, 0.06 Å from its centre. Empty site: Si (4.7 Å from the guest)."}, "E": {"energy, eV": 0.12, "form": "The guest is on a site of Si, 0.23 Å from its centre. Empty site: Si (2.6 Å from the guest)."}}, "hops": [{"from": "A", "to": "B", "in which": "an atom of Si moves 2.65 Å", "top, eV": 0.89}, {"from": "B", "to": "C", "in which": "an atom of Si moves 2.58 Å", "top, eV": 0.85}, {"from": "C", "to": "D", "in which": "an atom of Si moves 2.61 Å", "top, eV": 0.96}, {"from": "D", "to": "E", "in which": "an atom of Si moves 2.35 Å", "top, eV": 1.0}, {"from": "E", "to": "E", "in which": "the guest moves 2.38 Å", "top, eV": 0.73}, {"from": "E", "to": "D", "in which": "an atom of Si moves 2.35 Å", "top, eV": 1.0}, {"from": "D", "to": "C", "in which": "an atom of Si moves 2.61 Å", "top, eV": 0.96}, {"from": "C", "to": "B", "in which": "an atom of Si moves 2.58 Å", "top, eV": 0.85}, {"from": "B", "to": "A", "in which": "an atom of Si moves 2.65 Å", "top, eV": 0.89}, {"from": "A", "to": "A", "in which": "the guest moves 2.11 Å", "top, eV": 0.66}]}, "run_times": ["r²SCAN relaxation of the perfect supercell, in our DFT code (162 atoms): 75 s on 16 vCPUs (AMD EPYC).", "r²SCAN single points at the full cutoff, on the fine mesh with a search for lower electronic states, and on the coarse mesh, in our DFT code, 11 runs (161 to 162 atoms): 32 to 46 s each on one H100.", "single points in PBEsol, RPBE, optB86b-vdW, in our DFT code, 4 runs (161 to 162 atoms): 11 to 45 s each on one H100.", "relaxations of a reference crystal or molecule in each functional, in our DFT code, 8 runs (1 to 9 atoms): 5 to 49 s each on 8 vCPUs (AMD EPYC).", "a search for forms and paths with the learned potential PET-OMat-S 1.0, which only proposes structures (161 atoms): 486 s on 8 vCPUs (AMD EPYC).", "a stretch of the search for the lowest path, which is many r²SCAN relaxations and elastic bands, in our DFT code (161 atoms): 263 s on one H100.", "a search for single sites' forms with the learned potential PET-OMat-S 1.0, which only proposes structures, 2 runs (161 to 162 atoms): 84 to 357 s each on 4 vCPUs (AMD EPYC).", "r²SCAN relaxations of one site, in our DFT code, 2 runs (161 to 162 atoms): 117 to 742 s each on 8 vCPUs (AMD EPYC, AMD EPYC 9755)."]}